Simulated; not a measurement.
{"formula": "Pd3Au4Zn2", "space_group": "Immm", "property": "electric field gradients and quadrupole couplings", "method": {"name": "r²SCAN", "program": "our DFT code", "known_error": "These runs use's own PAW data, which differ from the ground state's."}, "notes": ["The gradients are for atoms at rest. Vzz is the tensor's principal value of largest size. A coupling is the size of eQVzz/h, for the isotope's tabulated quadrupole moment Q (Stone, IAEA, INDC(NDS)-0833, 2021). A site's number counts its element's sites in the structure's order.", "Spin–orbit coupling is left out, which can move the gradients at and beside Au. In our tests it moved some heavy elements' by next to nothing, and Bi's in Bi₂Se₃ by over half."], "caution": "Some of these results are doubtful; see the notes after them.", "structure": {"cell": {"a": 2.835, "b": 7.679, "c": 13.325}, "sites": [["Pd", "2a", 0, 0, 0], ["Pd", "4j", 0.5, 0, 0.3691], ["Au", "8l", 0, 0.3245, 0.3306], ["Zn", "4h", 0, 0.1789, 0.5]], "relaxed_in": "r²SCAN", "starting_structure": "a calculated one from the Alexandria database"}, "values": {"sites": {"Pd1": {"Vzz_1e21_V_per_m2": 5.34, "asymmetry": 0.44, "isotope": "105Pd", "quadrupole_coupling_size_MHz": 85.3, "highest_NQR_line_MHz": 24.7}, "Pd2": {"Vzz_1e21_V_per_m2": 4.42, "asymmetry": 0.54, "isotope": "105Pd", "quadrupole_coupling_size_MHz": 70.6, "highest_NQR_line_MHz": 20.2}, "Au": {"Vzz_1e21_V_per_m2": -5.59, "asymmetry": 0.76, "Vzz_axis": "at 88° to its shortest bond (to Zn)", "isotope": "197Au", "quadrupole_coupling_size_MHz": 73.9, "highest_NQR_line_MHz": 40.4}, "Zn": {"Vzz_1e21_V_per_m2": 4.52, "asymmetry": 0.95, "isotope": "67Zn", "quadrupole_coupling_size_MHz": 13.3, "highest_NQR_line_MHz": 3.56}}}, "ground_state": {"method": "r²SCAN", "program": "our DFT code", "energy_above_hull_meV_per_atom": 90, "magnetic_order": "none"}, "notes_on_the_results": {"notes": ["At Au, a coarser mesh of k-points changes the gradient by 5%.", "By Löwdin's projections in our DFT code, Au's d orbitals hold 9.76 electrons, and dxy + dx²−y² − (dxz + dyz)/2 − dz² is 0.00, with z along the axis of Vzz. These counts move charge from anions to cations, so they compare only between sites with like neighbours, and to about 0.03 electron. A positive imbalance makes Vzz more positive, but uneven p orbitals, which aren't counted, often outweigh it.", "The gradient at Pd1 and Pd2 is what is left of large parts that cancel. In our repeats of gradients over 0.3 × 10²¹ V/m² that passed our other checks, our DFT code's and VASP's sizes differed by over a quarter at 3 of 36 sites of Pd.", "The gradient at Au is less sure than the known error says. Those of linear gold(I) were 11 to 38% too small, and those of square-planar gold(III) up to 1.9 mm/s off, most of all where the measured one is near zero.", "At Pd1, Pd2 and Zn, a coarser mesh of k-points may change the gradient by up to a quarter, or by 0.04 × 10²¹ V/m² where it is small.", "Where the asymmetry is near 1, Vzz's sign and axis say little."]}, "run_times": {"this_property": ["Our DFT code, r²SCAN single point with electric field gradients (9 atoms, 3,240 k-points): 55 s on 16 vCPUs (Intel Xeon).", "Our DFT code, r²SCAN single point with electric field gradients on a coarser k-mesh as a check (9 atoms, 1,568 k-points): 1.7 min on 4 vCPUs (Intel Xeon).", "Our DFT code, r²SCAN single point (9 atoms, 640 k-points): 64 s on 4 vCPUs (Intel Xeon).", "Together these used 26 vCPU-minutes."]}}